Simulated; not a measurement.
{"formula": "SrNiZn2", "space_group": "R-3m", "property": "plasma frequency and Fermi velocity", "method": {"name": "r²SCAN", "program": "The DFT code and BoltzTraP2 26.3.1", "known_error": "In our tests on 28 metals, its plasma frequencies missed the measured ones by 13% in the median and were mostly too high, most of all in the magnets Fe and FeSn, at 1.7 and 2.6 times the measured."}, "notes": ["BoltzTraP2 interpolated the bands from 264 irreducible k-points. The sums over the Fermi surface are at 300 K, without spin–orbit coupling. The plasma frequency is Drude's, unscreened. All electrons are taken to have one mean free path λ, which isn't calculated. Correlations that make electrons heavier are left out."], "caution": "The crystal's structure or ground state is in some doubt; see the notes after the results.", "structure": {"cell": {"a": 4.202, "c": 16.268}, "sites": [["Sr", "3a", 0, 0, 0], ["Ni", "3b", 0, 0, 0.5], ["Zn", "6c", 0, 0, 0.1924]], "relaxed_in": "r²SCAN", "starting_structure": "a calculated one from the Alexandria database"}, "values": {"plasma_frequency_eV": 5.26, "rms_fermi_velocity_1e5_m_per_s": 6.69, "resistivity_times_mean_free_path_1e-16_ohm_m2": 13.0, "lowest_plasma_frequency_eV": 2.54, "highest_plasma_frequency_eV": 6.19, "resistivity_times_mean_free_path_along_best_axis_1e-16_ohm_m2": 9.81, "resistivity_times_mean_free_path_along_worst_axis_1e-16_ohm_m2": 36.4}, "ground_state": {"method": "r²SCAN", "program": "dft", "energy_above_hull_meV_per_atom": 26, "magnetic_order": "none"}, "notes_on_the_results": {"notes": ["The plasma frequency is 6.19 eV in the ab plane and 2.54 along c, with a root mean square of 5.26. On their own k-mesh, these sums have 0.49 states per eV and atom at the Fermi level.", "The resistivity times λ is 9.81 × 10⁻¹⁶ Ω m² in the ab plane and 36.4 along c, with a harmonic mean of 13.0.", "The remaining notes are on the crystal's structure and ground state.", "Another structure of this formula, one from OQMD in space group Cmcm, lies 8 meV per atom below the crystal."]}, "run_times": {"this_property": ["r²SCAN single point with band energies, 3 runs (4 atoms, 675 k-points): from 6 s (bands at 133 k-points) to 10 s (bands at 320 k-points) on 4 vCPUs (AMD EPYC), summing to 24 s.", "BoltzTraP2, band interpolation and Boltzmann transport, 2 runs (4 atoms, 3 bands): 10 s (133 irreducible k-points) and 11 s (264 irreducible k-points) on 4 vCPUs (Intel Xeon).", "Together these used 3.0 vCPU-minutes."]}}